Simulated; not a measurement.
{"formula": "YScO3", "space_group": "P6_3cm", "property": "Pockels effect", "method": {"name": "r²SCAN perturbation theory for χ⁽²⁾, the Raman tensors, the Born charges and the vibrations at Γ, in a clamped cell at 0 K and at low optical frequency", "program": "The DFT code, with our own scripts for combining those by Veithen, Gonze and Ghosez's formula", "known_error": "In our tests on ten bulk crystals with gaps over 1.5 eV in r²SCAN, a main entry was typically 16% from the measured one and 0.6 to 1.3 times it, but three or four times off against films of AlN and GaN, and other entries were rougher."}, "notes": ["r is in Voigt's notation, with x along a and z along c. Symmetry gives the entries that aren't listed, and all change sign in the inverted crystal.", "Each largest value is over all polarisations of the light and directions of the field. The field's sense, which isn't given, is the one that makes r positive, and its parts' signs follow that.", "A field E changes the refractive index n by −n³rE/2.", "The remaining notes are on the crystal's structure and ground state.", "The gap in r²SCAN is typically 20 to 30% too narrow, by our tests."], "caution": "The crystal's structure or ground state is in some doubt; see the notes after the results.", "values": {"largest_r_pm_per_V": 1.67, "largest_n3r_pm_per_V": 13.9, "largest_n3r_over_the_permittivity_along_the_field_pm_per_V": 0.74, "of_the_largest_r": {"light_polarised": "along c", "field": "along c", "electrons_part_pm_per_V": 0.2, "ions_part_pm_per_V": 1.47, "clamped_permittivity_along_the_field": 19.0, "vibrations_that_give_most": [{"frequency_cm-1": 137, "part_pm_per_V": 1.54, "kinetic_energy": "84% on Y and 16% on O"}, {"frequency_cm-1": 214, "part_pm_per_V": 1.17, "kinetic_energy": "52% on O and 44% on Y"}, {"frequency_cm-1": 255, "part_pm_per_V": -0.89, "kinetic_energy": "87% on O and 11% on Y"}]}, "r_pm_per_V": {"r33": -1.67, "r13": 0.56, "r51": 0.44}, "electrons_parts_pm_per_V": {"r33": -0.2, "r13": 0.1, "r51": 0.09}, "ions_parts_pm_per_V": {"r33": -1.47, "r13": 0.46, "r51": 0.35}, "refractive_indices_for_light_polarised": {"across c": 1.974, "along c": 2.029}}, "structure": {"cell": {"a": 6.168, "c": 12.178}, "sites": [["Y", "2a", 0, 0, 0], ["Y", "4b", "1/3", "2/3", 0.0382], ["Sc", "6c", 0.3337, 0, 0.2726], ["O", "2a", 0, 0, 0.2979], ["O", "4b", "1/3", "2/3", 0.2532], ["O", "6c", 0.3081, 0, 0.105], ["O", "6c", 0.3588, 0, 0.4392]], "relaxed_in": "r²SCAN", "starting_structure": "a calculated one from the Materials Project"}, "ground_state": {"method": "r²SCAN", "program": "dft", "energy_above_hull_meV_per_atom": 24, "magnetic_order": "none"}, "notes_on_the_results": {"notes": ["The electrons' response keeps r²SCAN's own gap, which is about 3.7 eV on its k-mesh, though a mesh can miss the band edges. The cell is clamped, as above its acoustic resonances, so the part that a piezoelectric strain adds is left out.", "The product n³r is largest for about the same light and field as r.", "The ratio of n³r to the clamped permittivity along the field is largest for about the same light and field as r.", "The remaining notes are on the crystal's structure and ground state.", "Another structure of this formula, one from the Materials Project in space group Pnma, lies 9 meV per atom below the crystal."]}, "run_times": {"this_property": ["r²SCAN DFPT Raman tensors and χ⁽²⁾ with their ground state (30 atoms, 18 k-points, 32-point k-mesh for the density and further k-points of its own for the field's response): 1.7 min on 16 vCPUs (AMD EPYC).", "r²SCAN DFPT Γ-point phonons, permittivity and Born charges with their ground state (30 atoms, 32 k-points, further k-points of its own for the field's response): 98 s on 16 vCPUs (AMD EPYC).", "Together these used 53 vCPU-minutes."]}}